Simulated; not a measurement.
{"formula": "La4Al2O9", "space_group": "P2_1/c", "property": "point defect", "of": {"defect": "interstitial O"}, "method": {"name": "HSE06 supercell at one k-point, with the atoms held where r²SCAN left them after a search in PBEsol, and corrected for its size", "program": "VASP 6.6.1, with our DFT code for the band gap and the permittivities, and pydefect 0.10.1 for the correction"}, "notes": ["Charges from 0 to −2 were calculated, in a supercell of 120 atoms whose images lie 11.5 Å apart. There, at one mean-value k-point, away from Γ, VASP relaxed nine defect structures with PBEsol, and then, with r²SCAN, the best at each charge that the defect held. A relaxation stops, often at its first step in the second functional, once it is predicted to gain under 4 meV more in the first or 8 meV in the second, and that gain is counted. One that runs out of steps may have up to 50 meV left. The size correction (after Kumagai and Oba) uses a static permittivity of 13.2 to 17.8 by axis.", "Only its likeliest places were calculated, so a lower one may have been missed. Only the nearest neighbours are listed, so longer bonds may be left out.", "The remaining notes are on the crystal's structure and ground state.", "The gap in r²SCAN is typically 20 to 30% too narrow, by our tests."], "caution": "Some of these results are doubtful; see the notes after them.", "structure": {"cell": {"a": 7.946, "b": 11.087, "c": 11.449, "beta": 109.82}, "sites": [["La", "4e", 0.0246, 0.0943, 0.2922], ["La", "4e", 0.1667, 0.6256, 0.5737], ["La", "4e", 0.3369, 0.1262, 0.9173], ["La", "4e", 0.4721, 0.5811, 0.188], ["Al", "4e", 0.1503, 0.1937, 0.6229], ["Al", "4e", 0.2721, 0.6957, 0.8689], ["O", "4e", 0.0633, 0.7392, 0.8778], ["O", "4e", 0.0703, 0.0079, 0.8981], ["O", "4e", 0.1374, 0.2284, 0.4708], ["O", "4e", 0.2029, 0.0445, 0.6748], ["O", "4e", 0.2694, 0.7172, 0.2388], ["O", "4e", 0.281, 0.2156, 0.2471], ["O", "4e", 0.279, 0.5443, 0.8268], ["O", "4e", 0.4146, 0.7336, 0.0172], ["O", "4e", 0.4252, 0, 0.1064]], "relaxed_in": "r²SCAN", "starting_structure": "a calculated one from the Materials Project"}, "values": {"host_band_gap_eV": 5.71, "stable_charges": [0, -2], "further_charges_may_be_stable": true, "transition_levels": [{"charges": "0/-2", "above_valence_band_eV": 2.61, "below_conduction_band_eV": 3.11}]}, "ground_state": {"method": "r²SCAN", "program": "our DFT code", "energy_above_hull_meV_per_atom": 12, "magnetic_order": "none"}, "notes_on_the_results": {"notes": ["VASP then ran HSE06 on three of the defect's structures and on the perfect cell, with the atoms held. Those are the states that were stable in r²SCAN or might become so, and the hybrid hasn't tested any other charge. The valence-band top is the perfect cell's highest level, moved by r²SCAN's step from its k-point to the true top, and the gap of 5.7 eV is HSE06's by our DFT code.", "As the Fermi level rises through the gap, the defect's charge goes from 0 to −2. (0/−2) lies 2.61 eV above the valence-band top and 3.11 eV below the conduction-band bottom. It takes more than one electron at once (negative U), and there the charge −1 lies 0.20 eV higher. No positive state was found to be stable in the gap.", "Counting from the valence-band top, the study from r²SCAN's energies, in the same gap, has (0/−2) at 2.52 eV.", "At a charge of −2, it has 1 Al at 1.89 Å and 2 La at 2.35 Å. At a charge of 0, it has 1 O at 1.49 Å.", "Much of the conduction-band bottom lies on La, whose 4f levels r²SCAN misplaces, so the defect's levels are less sure than usual. No run was made at a positive charge, since the search stops where PBEsol shows no level of the defect's own for more holes, so such a state isn't ruled out.", "HSE06 often makes so wide a gap too narrow, by a few tenths of an eV or, in the widest, by over 2 eV, so levels may lie further from one edge or both than is given, and one just inside the true gap may be missed."], "on_the_method": {"known_error": "This sort of defect wasn't checked systematically, but donors' levels deeper than 0.1 eV were 0.3 eV from measured ones on average, and anion vacancies' 0.5 eV."}}, "run_times": {"this_property": ["Our DFT code, r²SCAN single point (60 atoms, 12 k-points): 15 s on 16 vCPUs (AMD EPYC).", "Our DFT code, HSE06 single point with band energies (60 atoms, 6 k-points, bands at 1 k-point): 7.9 min on 32 vCPUs (AMD EPYC).", "Our DFT code, r²SCAN single point with band energies (60 atoms, 24 k-points, bands at 4 k-points): 22 s on 16 vCPUs (AMD EPYC).", "Our DFT code, r²SCAN DFPT Γ-point phonons, permittivity and Born charges with their ground state (60 atoms, 12 k-points, further k-points of its own for the field's response): 6.8 min on 16 vCPUs (AMD EPYC).", "pydefect, finite-size charge corrections, 8 runs: 2 to 4 s each on 4 vCPUs, summing to 19 s.", "Its runs, timed or not, include those on the perfect crystal, and the semilocal search for the defect's structures."]}}